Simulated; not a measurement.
{"film": "amorphous In–Ga oxide (In:Ga = 1:2)", "defect": "one added H", "method": "Plane-wave PAW DFT in VASP 6.6.1, with the potentials In_d, Ga_d_GW, Zn, O and H, at 450 eV, in a periodic amorphous cell of about 72 metal atoms, made self-consistent at the one k-point (¼, ¼, ¼). Each run begins with a rough one in PBEsol, which in a charged cell gives a BRMIX warning, as it starts from neutral atoms. Every run is a single point at a structure that r²SCAN relaxed in our DFT code, in a cell that a learned potential had quenched. A defect's structure is a minimum from a search about one site. It needn't be the lowest there, nor its charge the stable one. The cell has one defect for about 100 O, and a uniform background cancels any charge. Its O are matched to the perfect film's by the least movement, which also names any vacant site, and a distance from the defect is from the nearest of that site and its H. r²SCAN and LAK are meta-GGAs, and HSE06 is a screened hybrid. A quadrupole coupling, as NMR sees it, is C_Q = eQV_zz/h, where V_zz is the largest principal value in size of the electric field gradient at the nucleus, with the atoms at rest and no spin. η is that tensor's asymmetry, from 0 to 1, and near 1 the sign of C_Q means little. Q is 2.85783 for ²H, −25.58 for ¹⁷O, 772 for ¹¹⁵In, 107 for ⁷¹Ga and 122 for ⁶⁷Zn, in mb (Pyykkö, Mol. Phys. 116, 1328, 2018), the last good to 8%. The cores are frozen, so their polarisation is left out. The atoms described are any H, any hydroxyl's O, the nearest metal to any H on metal and, where electrons are trapped, the nearby metal or pair of metals whose spheres gain most s electrons in r²SCAN. Beside an H, those must also match the metals that hold the electrons in our DFT code. If that leaves no O or no metal, the most changed one is added, which is that within 4 Å whose 1s level the defect moves most, up or down. In, Ga and Zn count as bonded to O within 2.65, 2.35 and 2.5 Å, and to H within 2.45, 2.2 and 2.25, and H to O within 1.3.", "film's_making": "The film is modelled by 8 cubic, periodic and stoichiometric cells of 180 atoms, with no surface and no hydrogen of their own. A learned potential cooled each from a melt, at 10 K/ps from 1,900 to 700 K, at no pressure. r²SCAN relaxed the cells to zero pressure, though a cube keeps a shear stress of about 1 GPa, and aged them: it put a vacancy (neutral, and +2) or a proton at each O, or a hydride beside each metal atom, relaxed, undid that and relaxed again, and kept any form that was over 0.04 eV lower with no O–O or metal–metal bond. A wider search can still find lower ones. A sputtered or ALD film isn't made so, and its structure may differ.", "known_errors": "Against PySCF's r²SCAN with all electrons in 11 small molecules, the gradients at In, Ga and Zn were on average 10 to 12% too small with the usual potentials, and 2 to 4% with semicore ones, which free the next s and p shells. With either they were about 4% too small at O, and 3% too large at H. In four cells of amorphous InGaZnO₄, semicore potentials raised In's by 10%, Ga's by 9% and Zn's by 4%. No value here is corrected for that. In five defects' cells with the usual potentials, a cutoff of 600 eV or four k-points moved an element's in r²SCAN by under 1% on average. No larger cell was tried, and no second code has repeated a film.", "lab_check": "Against seven measured couplings of Zn, Ga and O in crystalline oxides and hydroxides, r²SCAN's median miss was 20%, which misses our bar of 15%, LAK's 20% and HSE06's 18%. r²SCAN's were 20 to 26% too small at three Ga, 43% at the one Zn, and up to 17% too large at three O. With semicore potentials, which we tried afterwards, its median miss was 18%. We found none at In or H, or in a film.", "series": "Quadrupole couplings: added H atoms in amorphous In–Ga oxide (In:Ga = 1:2)", "cell": {"name": "cell 2, site 164", "atoms_with_no_defect": "In24 Ga48 O108", "side_Å": 13.1, "film's_density_g/cm³": 5.82}, "charge": "+1", "hydrogen_is": "a hydroxyl", "atoms_within_4_Å_of_the_defect_or_described_below,_by_their_numbers_in_this_cell,_xyz_in_Å": "H 180: 0.00 0.00 0.00; O 144: -0.43 0.87 -0.32; O 157: 0.92 -1.28 0.11; Ga 35: 1.07 1.97 -0.47; In 16: -1.37 0.18 -2.14; Ga 62: -0.06 -2.57 -0.72; O 134: -2.29 -0.49 1.33; O 163: 2.54 1.11 0.29; Ga 69: 2.61 -0.79 0.61; O 99: -1.66 -1.93 -1.38; O 164: 0.69 1.16 2.58; O 127: 0.53 -0.50 -2.96; In 1: -0.97 -0.10 2.90; Ga 68: -2.80 1.31 0.81; O 122: 1.31 2.13 -2.28; O 137: -3.23 0.48 -0.94; O 172: 0.43 3.48 0.43; O 165: -1.91 1.80 2.49; In 0: -3.40 -1.49 -0.12; O 168: 2.95 -0.92 2.44; In 18: 2.37 -1.90 -2.58", "about_this_form": ["A wider search in r²SCAN has since found a lower form at this site and charge."], "nuclei": [{"nucleus": "²H of atom 180", "is": "a hydroxyl's H", "neighbours_(and_how_many_O_each_metal_has)": "nearest O at 1.016 and 1.58 Å; its O has Ga at 1.87 Å (4 O), In at 2.17 Å (6 O)", "C_Q_MHz": {"r²SCAN": 0.161, "LAK": 0.157, "HSE06": 0.161}, "η": {"r²SCAN": 0.13, "LAK": 0.14, "HSE06": 0.14}}, {"nucleus": "¹⁷O of atom 144", "is": "a hydroxyl's O", "neighbours_(and_how_many_O_each_metal_has)": "Ga at 1.87 Å (4 O), In at 2.17 Å (6 O); H at 1.016 Å", "from_the_defect_Å": 1.02, "in_the_perfect_film": "Ga at 1.82 Å (4 O), Ga at 2.07 Å (6 O), In at 2.12 Å (6 O)", "moved_from_there_Å": 0.41, "in_the_perfect_film_in_r²SCAN": {"C_Q_MHz": 5.09, "η": 0.52}, "C_Q_MHz": {"r²SCAN": 4.17, "LAK": 4.17, "HSE06": 4.26}, "η": {"r²SCAN": 0.71, "LAK": 0.86, "HSE06": 0.66}}, {"nucleus": "⁷¹Ga of atom 68", "is": "the most changed metal within 4 Å", "neighbours": "O at 1.88, 1.94, 1.94, 1.97 and 1.98 Å; nearest metal In at 3.01 Å", "from_the_defect_Å": 3.2, "in_the_perfect_film": "O at 1.89, 1.98, 2.00, 2.01, 2.06 and 2.07 Å; nearest metal In at 3.05 Å", "moved_from_there_Å": 0.23, "in_the_perfect_film_in_r²SCAN": {"C_Q_MHz": -16.1, "η": 0.77}, "C_Q_MHz": {"r²SCAN": 22.3, "LAK": 22.6, "HSE06": 22.9}, "η": {"r²SCAN": 0.71, "LAK": 0.7, "HSE06": 0.72}}], "other_atoms_within_4_Å": {"columns": "the atom (and its neighbours), its distance from the defect in Å, C_Q in MHz in the perfect film in r²SCAN, the same here in r²SCAN, LAK and HSE06, and η here in r²SCAN", "rows": ["O 157 (Ga2, was InGa2) 1.58 -5.28 -5.50 -5.15 -5.75 0.59", "Ga 35 (4 O) 2.29 -16.3 -9.2 -9.2 -9.5 0.77", "In 16 (6 O) 2.55 197 162 159 170 0.54", "Ga 62 (4 O) 2.67 11.5 6.0 6.1 6.3 0.50", "O 134 (In2Ga, was In2Ga2) 2.69 -3.52 5.07 4.81 5.24 0.58", "O 163 (Ga3) 2.78 6.68 6.43 6.07 6.62 0.22", "Ga 69 (4 O) 2.80 -15.5 15.3 15.4 16.0 0.50", "O 99 (In3Ga) 2.90 -2.39 -2.01 -1.90 -2.07 0.56", "O 164 (In2Ga) 2.92 4.90 5.12 4.84 5.34 0.23", "O 127 (In2Ga2) 3.04 1.78 1.29 1.19 1.36 0.91", "In 1 (5 O) 3.06 309 299 296 312 0.52", "O 122 (Ga3) 3.38 4.88 4.61 4.32 4.80 0.96", "O 137 (In3Ga) 3.40 1.67 1.37 1.30 1.42 0.21", "O 172 (In2Ga2) 3.53 -2.55 -2.80 -2.67 -2.88 0.52", "O 165 (In2Ga2) 3.62 2.40 2.57 2.58 2.56 0.76", "In 0 (5 O) 3.72 323 353 347 372 0.79", "O 168 (InGa2) 3.94 6.43 6.50 6.09 6.71 0.36", "In 18 (6 O) 3.98 -290 -359 -357 -377 0.77"]}, "run_times": ["r²SCAN ground state, with core levels and field gradients, in VASP, 2 runs (180 to 181 atoms): 595 to 780 s each on 16 vCPUs (AMD EPYC, Intel Xeon).", "LAK ground state, with core levels and field gradients, in VASP (181 atoms): 1,178 s on 16 vCPUs (AMD EPYC).", "HSE06 ground state, with core levels and field gradients, in VASP (181 atoms): 4,503 s on 16 vCPUs (AMD EPYC)."]}